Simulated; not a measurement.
{"formula": "ScPt", "space_group": "Pm-3m", "property": "relaxed structure and ground state", "method": {"name": "vdW-DF2", "program": "VASP 6.6.1", "in_general": "The crystal is relaxed with density functional theory in VASP, a plane-wave PAW code, using vdW-DF2, a nonlocal van der Waals functional, with spin. DFT starts from a learned potential's guess (PET-MAD or PET-OMat) where that lies near the starting structure, and from the starting structure too where the guess goes far. A few collinear magnetic orders are tried wherever a moment survives, and the relaxation keeps the starting symmetry unless such an order lowers it. All this is at 0 K, for perfectly ordered crystals, without zero-point energy, spin–orbit coupling or a Hubbard U. VASP gives the energies, forces and stresses, and our own optimiser moves the atoms and the cell, with the stress corrected for the finite cutoff."}, "structure": {"cell": {"a": 3.379}, "sites": [["Sc", "1a", 0, 0, 0], ["Pt", "1b", 0.5, 0.5, 0.5]], "relaxed_in": "vdW-DF2", "starting_structure": "a measured one from the Crystallography Open Database", "before_relaxation": {"space_group": "Pm-3m", "cell": {"a": 3.268}, "sites": [["Sc", "1a", 0, 0, 0], ["Pt", "1b", 0.5, 0.5, 0.5]]}}, "values": {"volume_Å3_per_atom": 19.28, "density_g_per_cm3": 10.34, "formation_energy_eV_per_atom": -1.329, "band_gap_eV": 0.0, "magnetic_order": "none"}, "measured": ["Measured at an unlisted temperature: a = 3.268 Å (Physical Review, Section A 137, 119, 1965; COD 1523662). The relaxed volume is 10.5% larger."], "notes_on_the_results": {"notes": ["Relaxed ScPt: space group Pm-3m, 2 atoms in the primitive cell, 19.28 Å³ per atom, 10.34 g/cm³", "Neighbours: Sc has 8 Pt at 2.93 Å and 6 Sc at 3.38 Å. Pt has 8 Sc at 2.93 Å and 6 Pt at 3.38 Å.", "Formation energy: −1.329 eV per atom, from hcp Sc (space group P6_3/mmc) and fcc Pt (space group Fm-3m).", "Magnetism: no moments. No lower state came from starting with parallel spins.", "Band gap (vdW-DF2): none, so it is a metal. The density of states at the Fermi level, averaged over about 0.1 eV, is 0.68 per eV per atom."]}, "run_times": {"this_calculation": ["VASP, vdW-DF2 single point, 3 runs (2 atoms, light settings): from 11 s (11×11×11 k-mesh) to 28 s (128 k-points, spin-polarised) on 16 vCPUs (AMD EPYC), summing to 61 s.", "The learned potential PET-OMat, finite-difference Hessian to precondition DFT's relaxation, 2 runs (2 atoms): 14 to 17 s each on 4 vCPUs (AMD EPYC).", "VASP, vdW-DF2 relaxation, 2 runs (2 atoms, 3 steps): 32 s (1,372 k-points) and 46 s (2,916 k-points) on 16 vCPUs (AMD EPYC).", "VASP, vdW-DF2 single point with band energies (2 atoms, 1,024 k-points, bands at 118 k-points): 31 s on 16 vCPUs (AMD EPYC).", "Together these used 47 vCPU-minutes."]}}